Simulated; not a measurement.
{"material": "perovskite SrHfO₃ with 1 Sr vacancy and 1 O vacancy in 8 formula units, in the lowest arrangement found, stress-free", "wanted": "its permittivity, soft modes and gap, as a capacitor's dielectric", "series": ["perovskite SrMO₃ with 1 Sr vacancy and 1 O vacancy in 8 formula units, in the lowest arrangement found, stress-free: M changes", "perovskite AHfO₃ with 1 A vacancy and 1 O vacancy in 8 formula units, in the lowest arrangement found, stress-free: A changes"], "method": "Plane-wave PAW DFT in VASP 6.6.1 (a patched build, r10), at 0 K and without spin, in a neutral periodic cell, Sr₇Hf₈O₂₃. It has a cutoff of 600 eV, mostly the GW potentials, a correction for Pulay stress, and 8 k-points, moved a quarter of a step off Γ. The learned potential PET-MAD relaxed all 2 distinct arrangements of the added and missing atoms. It then searched for distortions from 35 shaken starts, and PBEsol relaxed its lowest 3 minima and went on from the lowest. Each functional relaxed the atoms and the lattice itself, and went on downhill wherever a vibration at Γ was unstable, alone or with a strain, whose stiffness was taken from the learned potential. So only distortions with this cell's period were tried. Force constants are by central differences: along all 111 directions in PBEsol, and along the soft and polar ones (19 in r²SCAN+rVV10 and 25 in the LDA) in the others, with PBEsol's between the rest. Optical permittivities and Born charges are by perturbation theory, which VASP doesn't have for meta-GGAs. So each permittivity that is labelled r²SCAN+rVV10 has that functional's structure and forces, but PBEsol's optical part and Born charges on that structure. For fields of 1 MV/cm, the atoms are relaxed at fixed strain under the field's forces on their zero-field Born charges, with the symmetry that the field leaves. Gaps are on a finer mesh through Γ. A hybrid's is for the r²SCAN+rVV10 structure, as PBEsol's gap there plus the hybrid's change from it on a coarse mesh. The dielectric-dependent hybrid is PBE0 with its share of exact exchange set to 1 over PBEsol's mean optical permittivity there.", "definitions": "Permittivities are relative and at fixed strain, for one domain with classical ions at 0 K, and have no part from moving walls, hopping defects or carriers. a, b and c are the conventional axes of the ideal perovskite structure, as this cell deforms them. Where it shears them, values along a, b and c are along the three perpendicular directions that lie nearest to them. A mean is a third of the trace. A numerical range is for every force constant being 0.1 eV/Å² stiffer or softer, and a permittivity is given as over a value where a direction that carries a dipole is too flat to resolve. The permittivity between two fields is the change in electric displacement over the change in field, each applied to the relaxed cell. An axis's soft mode is the lowest transverse vibration that gives at least a tenth of the ions' permittivity along it, or else the one that gives most. Where several give about a tenth, a slight change in the forces can change which that is. A negative frequency is an imaginary one. A polar distortion is one that allows a polarisation which the ions on their ideal sites wouldn't, and may be only a dopant's off-centring. Shifts are from the nearest ideal sites, less the anions' mean shift. Their polarisation has no part from the electrons, and includes that of the atoms that move around a dopant or vacancy, which isn't ferroelectricity. Space groups hold within 0.012 Å, and coordinations are Hoppe's effective ones. A cell's framework is the bonds of the cations on Hf's sites, up to 1.3 times each one's mean length. The cell counts as its phase while it keeps most of the ideal framework's bonds, gains few others, and keeps roughly its shape, so it may be tilted, distorted, or rebuilt around a dopant.", "known_errors": ["Against measurements, where the first method is judged by marks that were set beforehand. In these checks alone, a cell with any polar distortion counts as having a 1/ε of 0, since none of the measured crystals is ferroelectric.", "1/ε of zirconates, hafnates, scandates and like perovskites at room temperature, in r²SCAN+rVV10, PBEsol and the LDA: 22 values are off by a mean 10%, 13% and 11%, or with signs −2.5%, −8% and −2.3% (mark 20%). That passes.", "1/ε between undoped oxides or their axes, in r²SCAN+rVV10, PBEsol and the LDA: 20 changes are off by 23%, 24% and 26% of their mean size (mark 50%); the sign is right in 20, 20 and 20 of 20 (mark 80%). That passes. Scored again afterwards, with each polar cell's own permittivity: 20 changes are off by 24%, 26% and 26% of their mean size; the sign is right in 20, 19 and 20 of 20.", "1/ε with doping or alloying, in rutile, perovskites and MgO, where Al in rutile has only a sign, in r²SCAN+rVV10, PBEsol and the LDA: 7 changes are off by 132%, 122% and 136% of their mean size (mark 50%); the sign is right in 8, 5 and 7 of 10 (mark 80%). That misses. Scored again afterwards, with each polar cell's own permittivity: 7 changes are off by 62%, 72% and 63% of their mean size; the sign is right in 8, 6 and 7 of 10.", "The permittivity in a field has no check against measurements for such oxides.", "Undoped oxides' soft modes at room temperature, in r²SCAN+rVV10, PBEsol and the LDA: 11 values are off by a mean 17%, 27% and 15%, or with signs −14%, −27% and −9% (mark 15%). That misses.", "Undoped oxides' lattice constants at room temperature, in r²SCAN+rVV10, PBEsol and the LDA: 12 values are off by a mean 0.2%, 0.3% and 1.2%, or with signs −0.2%, −0.3% and −1.2% (mark 0.5%). That passes.", "Undoped oxides' optical permittivity, which for the first method is PBEsol's on its structure, in r²SCAN+rVV10, PBEsol and the LDA: 7 values are off by a mean 15%, 16% and 15%, or with signs 15%, 16% and 15% (mark 10%). That misses.", "Undoped oxides' gaps, mostly optical ones, in HSE06, the dielectric-dependent hybrid, r²SCAN+rVV10, PBEsol and the LDA: 18 values are off by a mean 8%, 6%, 29%, 42% and 40%, or with signs −2.6%, 3.0%, −29%, −42% and −40% (mark 10%); 11 changes are off by 38%, 20%, 38%, 48% and 43% of their mean size (mark 50%); the sign is right in 10, 11, 10, 9 and 10 of 11 (mark 80%). That passes.", "A ferroelectric cell's permittivity is that of one frozen domain. So a dopant or strain that makes it more polar can lower it here, and yet raise it at room temperature, by bringing the Curie point nearer. No such permittivity has a check against measurements.", "A finer k-mesh moved a soft mode's force constant by up to 0.1 eV/Å² in rutile, anatase and SrTiO₃, which is about 3% of a permittivity of 100, and 30% of one of 1,000. Equivalent axes can differ by as much. Four cases were repeated whole on finer meshes, which moved their gaps by under 1%.", "In the first 63 repeats in Quantum ESPRESSO, with other potentials, PBEsol's 1/ε differed by a median 3%. Soft crystals differed more: KTaO₃'s permittivity was about 330 here and 2,500 there, and BaO's 109 and 75.", "A doped cell is one arrangement, and not an average over them. So the arrangement, and the cell's shape, can decide the sign of a change, and of a trend with the share.", "The learned potential slightly favours polar forms. Of the first 135 cells that were searched again from another seed, two ended lower, by 1 and 4 meV per formula unit. "], "static_permittivity_along_a_b_c": {"r²SCAN+rVV10": [24.2, 25.6, 24.5], "PBEsol": [26.7, 26.4, 25.3], "LDA": [24.5, 24.1, 22.9]}, "mean_static_permittivity": {"r²SCAN+rVV10": 24.8, "PBEsol": 26.1, "LDA": 23.9}, "principal_static_permittivities": {"r²SCAN+rVV10": [20.9, 24.2, 29.1], "PBEsol": [22.3, 26.7, 29.5], "LDA": [21.0, 24.5, 26.1]}, "optical_permittivity_along_a_b_c": {"PBEsol on the r²SCAN+rVV10 structure": [4.2, 4.31, 4.33], "PBEsol": [4.2, 4.31, 4.33], "LDA": [4.23, 4.33, 4.37]}, "along a (the most polarisable axis in PBEsol)": {"static_permittivity's_numerical_range": {"r²SCAN+rVV10": [23.7, 24.8], "PBEsol": [26.0, 27.4], "LDA": [23.9, 25.2]}, "permittivity_between_fields_of_±1_MV_per_cm": {"r²SCAN+rVV10": 24.2, "PBEsol": 26.6, "LDA": 24.4}, "polarisation_gained_in_each_field_uC_per_cm2": {"r²SCAN+rVV10": [2.06, 2.06], "PBEsol": [2.27, 2.27], "LDA": [2.08, 2.08]}, "energy_stored_in_each_field_J_per_cm3": {"r²SCAN+rVV10": [1.02, 1.02], "PBEsol": [1.13, 1.13], "LDA": [1.03, 1.03]}}, "soft_mode_along_a_b_c_per_cm": {"r²SCAN+rVV10": [210, 29, 232], "PBEsol": [200, 224, 238], "LDA": [201, 229, 245]}, "its_share_of_the_ions'_permittivity": {"r²SCAN+rVV10": [0.1, 0.11, 0.11], "PBEsol": [0.14, 0.13, 0.13], "LDA": [0.16, 0.18, 0.12]}, "the_cell's_lowest_and_highest_optical_vibration_per_cm": {"PBEsol": [38, 844]}, "gap_eV": {"r²SCAN+rVV10": 3.21, "PBEsol": 3.0, "LDA": 2.94, "HSE06": 4.37, "dielectric-dependent hybrid": 4.97}, "dielectric-dependent_hybrid's_share_of_exact_exchange": 0.234, "space_group": {"r²SCAN+rVV10": "Pm, with a polar distortion", "PBEsol": "Pm, with a polar distortion", "LDA": "Pm, with a polar distortion"}, "a_b_c_A": {"r²SCAN+rVV10": [4.089, 4.07, 4.075], "PBEsol": [4.089, 4.064, 4.071], "LDA": [4.054, 4.028, 4.039]}, "angles_deg": {"r²SCAN+rVV10": [89.6, 90.0, 90.0], "PBEsol": [89.5, 90.0, 90.0], "LDA": [89.4, 90.0, 90.0]}, "volume_per_formula_unit_A3": {"r²SCAN+rVV10": 67.81, "PBEsol": 67.66, "LDA": 65.95}, "mean_polar_shift_of_Hf_along_a_b_c_A": {"r²SCAN+rVV10": [0.0, -0.018, 0.025], "PBEsol": [0.0, -0.017, 0.029], "LDA": [0.0, -0.015, 0.031]}, "polarisation_of_the_ions'_shifts_by_formal_charges_uC_per_cm2": {"r²SCAN+rVV10": 5.1, "PBEsol": 5.7, "LDA": 5.9}, "mean_angle_at_the_anions_that_join_octahedra_deg": {"r²SCAN+rVV10": 159.9, "PBEsol": 158.9, "LDA": 158.0}, "what_explains_them_in_r²SCAN+rVV10": {"by_element": {"Sr": {"mean_bond_A": 2.688, "shortest_bond_A": 2.505, "coordination": 8.4, "largest_shift_A": 0.26, "mean_PBEsol_born_charge_along_a_b_c_e": [2.48, 2.47, 2.46]}, "Hf": {"mean_bond_A": 2.062, "shortest_bond_A": 1.951, "coordination": 5.7, "largest_shift_A": 0.19, "mean_PBEsol_born_charge_along_a_b_c_e": [5.18, 5.66, 5.72]}, "O": {"largest_shift_A": 0.62, "mean_PBEsol_born_charge_along_a_b_c_e": [-2.56, -2.72, -2.74]}}, "framework's_bonds": {"ideal": 46, "lost": 0, "new": 0}, "cations_on_the_sites_beside_each_anion_vacancy": ["Hf Hf"], "valence_edge": {"over_the_mean_potential_at_the_oxygen_cores_eV": 121.8, "elements'_shares": {"O": 0.96}}, "conduction_edge": {"over_the_mean_potential_at_the_oxygen_cores_eV": 125.0, "elements'_shares": {"Hf": 0.66, "O": 0.24, "Sr": 0.1}}}, "changes": {"from": "perovskite SrHfO₃, stress-free", "1000 over the mean static permittivity": {"r²SCAN+rVV10": 4.0, "PBEsol": 5.0, "LDA": 5.9, "methods_agree_on_the_sign": "yes"}, "the permittivity between fields of ±1 MV/cm along the most polarisable axis": {"r²SCAN+rVV10": -3.9, "PBEsol": -4.8, "LDA": -4.8, "methods_agree_on_the_sign": "yes"}, "the gap, in eV": {"r²SCAN+rVV10": -1.57, "PBEsol": -1.18, "LDA": -1.2, "HSE06": -1.49, "dielectric-dependent hybrid": -1.42, "methods_agree_on_the_sign": "yes"}}, "r²SCAN+rVV10_structure": {"cell_A": [[8.178, 0.0, 0.0], [0.0, 8.141, 0.03], [0.0, 0.03, 8.15]], "fractional_positions": {"Sr": "0.0000 0.9976 0.9961; 0.0000 0.9774 0.4874; 0.0000 0.5031 0.0161; 0.5000 0.9843 0.0262; 0.5000 0.9886 0.4849; 0.5000 0.5201 0.0147; 0.5000 0.5123 0.5014", "Hf": "0.2470 0.2514 0.2510; 0.2721 0.2469 0.7521; 0.2461 0.7466 0.2523; 0.2461 0.7507 0.7503; 0.7530 0.2514 0.2510; 0.7279 0.2469 0.7521; 0.7539 0.7466 0.2523; 0.7539 0.7507 0.7503", "O": "0.1919 0.2475 0.9886; 0.0000 0.2114 0.2816; 0.2808 0.0009 0.2518; 0.2972 0.2564 0.5012; 0.1910 0.0111 0.7353; 0.2818 0.7680 0.9994; 0.0000 0.7798 0.2203; 0.2385 0.4999 0.2203; 0.2382 0.7597 0.5005; 0.0000 0.7214 0.7949; 0.2912 0.4984 0.7604; 0.8081 0.2475 0.9886; 0.5000 0.2665 0.1983; 0.7192 0.0009 0.2518; 0.7028 0.2564 0.5012; 0.5000 0.1941 0.7997; 0.8090 0.0111 0.7353; 0.7182 0.7680 0.9994; 0.5000 0.7251 0.2731; 0.7615 0.4999 0.2203; 0.7618 0.7597 0.5005; 0.5000 0.7934 0.7288; 0.7088 0.4984 0.7604"}}, "run_times": ["a search with the learned potential PET-MAD (38 atoms): 214 s on 16 vCPUs (Intel Xeon).", "PBEsol relaxation in VASP, 4 runs (38 atoms): 318 to 872 s each on 32 vCPUs (AMD EPYC, Intel Xeon).", "PBEsol forces on displaced atoms in VASP, 7 runs (38 atoms): 1,079 to 2,280 s each on 32 vCPUs (AMD EPYC, Intel Xeon).", "r²SCAN+rVV10 relaxation in VASP, 2 runs (38 atoms): 984 to 1,263 s each on 32 vCPUs (AMD EPYC, Intel Xeon).", "PBEsol permittivity and Born charges by perturbation theory in VASP, 2 runs (38 atoms): 1,454 to 2,170 s each on 32 vCPUs (AMD EPYC).", "r²SCAN+rVV10 forces on displaced atoms in VASP, 5 runs (38 atoms): 758 to 1,286 s each on 32 vCPUs (AMD EPYC).", "r²SCAN+rVV10 relaxation under constant forces in VASP (38 atoms): 990 s on 32 vCPUs (AMD EPYC).", "r²SCAN+rVV10 levels on a fine mesh in VASP (38 atoms): 600 s on 32 vCPUs (AMD EPYC).", "PBEsol relaxation under constant forces in VASP (38 atoms): 217 s on 32 vCPUs (Intel Xeon).", "PBEsol levels on a fine mesh in VASP, 2 runs (38 atoms): 539 to 572 s each on 32 vCPUs (AMD EPYC).", "LDA relaxation in VASP (38 atoms): 580 s on 32 vCPUs (AMD EPYC).", "LDA forces on displaced atoms in VASP, 5 runs (38 atoms): 189 to 1,068 s each on 32 vCPUs (AMD EPYC, Intel Xeon).", "LDA permittivity and Born charges by perturbation theory in VASP (38 atoms): 1,532 s on 32 vCPUs (Intel Xeon).", "LDA relaxation under constant forces in VASP (38 atoms): 350 s on 32 vCPUs (AMD EPYC).", "LDA levels on a fine mesh in VASP (38 atoms): 423 s on 32 vCPUs (Intel Xeon).", "HSE06 single point in VASP (38 atoms): 777 s on 32 vCPUs (AMD EPYC).", "dielectric-dependent hybrid single point in VASP (38 atoms): 988 s on 32 vCPUs (Intel Xeon)."]}